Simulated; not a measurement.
{"formula": "K3ErSi2O7", "space_group": "P6_3/mcm", "property": "Bader charges", "method": {"name": "r²SCAN, with Bader's analysis of the density", "program": "our DFT code", "known_error": "In our tests on ten compounds of lanthanides with 4f in the core, our DFT code's charge on the lanthanide was 0.03 to 0.08 e higher than VASP's, and no other element's differed by more."}, "notes": ["Sites are numbered by element in the order of the structure's list, and are given only where an element's atoms differ by 0.05 e or more.", "A Bader charge is not an oxidation state: in a salt it's usually smaller, and in an alloy it also counts how the atoms share the space.", "Our own script averages the atoms' charges, and gives any maximum of the density on a bond between two like atoms of a non-metal or metalloid to those atoms.", "The remaining notes are on the crystal's structure and ground state.", "Er is calculated as trivalent, with its 4f electrons held in the core, so their moment and levels are left out. Its PAW file is pslibrary's, regenerated with an added f projector that was set by agreement with VASP.", "The gap in r²SCAN is usually too narrow, but the 4f levels that are left out, above all Pr's and Tb's, can really lie inside a wide gap, and make the real one narrower still."], "caution": "The crystal's structure or ground state is in some doubt; see the notes after the results.", "structure": {"cell": {"a": 9.802, "c": 14.283}, "sites": [["K", "2b", 0, 0, 0], ["K", "4c", "1/3", "2/3", 0.25], ["K", "12k", 0.332, 0, 0.0908], ["Er", "2a", 0, 0, 0.25], ["Er", "4d", "1/3", "2/3", 0], ["Si", "12k", 0.3421, 0, 0.6426], ["O", "6g", 0.5905, 0, 0.25], ["O", "12k", 0.1768, 0, 0.6484], ["O", "24l", 0.1561, 0.4781, 0.5911]], "relaxed_in": "r²SCAN", "starting_structure": "a measured one from the Crystallography Open Database"}, "values": {"mean_charges_e": {"K": 0.85, "Er": 2.26, "Si": 3.31, "O": -1.63}, "charges_of_unlike_sites_e": {"O1": -1.71, "O2": -1.62, "O3": -1.62}, "mean_basin_volumes_Å3": {"K": 19.4, "Er": 12.9, "Si": 2.8, "O": 16.8}}, "ground_state": {"method": "r²SCAN", "program": "our DFT code", "energy_above_hull_meV_per_atom": 0, "magnetic_order_without_4f_moments": "none"}, "notes_on_the_results": {"notes": ["The remaining notes are on the crystal's structure and ground state.", "Learned potentials relaxed some other structures of this formula and put them higher, and DFT didn't calculate them, so one may still be lower."]}, "run_times": {"this_property": ["Our DFT code, r²SCAN single point with Bader charges (78 atoms, 48 k-points): 49 s on 16 vCPUs (AMD EPYC)."]}}